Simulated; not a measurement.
{"formula": "LiCa2CoH6", "space_group": "Fm-3m", "property": "altermagnetism and spin splitting", "method": {"name": "r²SCAN", "program": "dft", "known_error": "Its classing of a given order agreed with a second analysis for all 137 antiferromagnets in our tests, so it is as sure as the calculated order and structure."}, "notes": ["The remaining notes are on the crystal's structure and ground state.", "r²SCAN can choose the wrong magnetic order, or give one to a crystal that really has none."], "caution": "The crystal's structure or ground state is in some doubt; see the notes after the results.", "structure": {"cell": {"a": 7.151}, "sites": [["Li", "4a", 0, 0, 0], ["Ca", "8c", 0.25, 0.25, 0.25], ["Co", "4b", 0.5, 0.5, 0.5], ["H", "24e", 0.2607, 0, 0]], "relaxed_in": "r²SCAN", "starting_structure": "a calculated one from the Open Quantum Materials Database"}, "values": {"is_altermagnet": false, "largest_spin_moment_within_a_sphere_μB": 1.42}, "ground_state": {"method": "r²SCAN", "program": "dft", "energy_above_hull_meV_per_atom": 0, "magnetic_order": "antiferromagnetic"}, "notes_on_the_results": {"notes": ["In the calculated order, spins are opposed in 2/3 of the Co–Co pairs at 5.06 Å and in 1/3 at 7.15 Å. The real crystal's pattern can be another.", "It isn't an altermagnet, since a translation takes one spin's atoms to the other's, which makes the two spins' bands the same at every k-point. None of the orders that were searched is one.", "The remaining notes are on the crystal's structure and ground state.", "Without a U, the gap in r²SCAN of a compound with moments on an open d shell can be several times too narrow."]}}